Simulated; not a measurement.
{"material": "amorphous SiO₂/largely crystalline HfO₂ with an oxide layer of 75% W and 25% Y", "family": "dipole layers between amorphous silica and largely crystalline hafnia", "design": {"dopant": "Y", "codopant": "W", "share": 75}, "added_cations_1e14_per_cm2": {"W": 5.44, "Y": 1.81}, "method": "Learned potentials made this structure. NEP89 quenched the two films, and PET-MAD relaxed them, and then, with every mass set to 25 u, melted the middle of the stack at 5000 K, held it at 3200 K for 4.5 ps, cooled it to 1400 K in 9 ps and then to 100 K, and relaxed it. r²SCAN at 500 eV (PAW, Γ point, dipole correction) then relaxed it for up to 12 steps, towards 0.12 eV/Å. Atoms tagged 0 stayed where the potentials put them, and those tagged 2 moved as one body. The undoped stacks' and crystalline oxides' values were calculated beforehand in the DFT code, with the same PAW files. A threshold shift is the vacuum step of a blank, which is the same stack with a layer of HfO₂, less this stack's.", "check_against_measurements": "This method missed its check: for six elements, differences between mean shifts were 0.32 V off, where 0.25 was allowed and predicting no change gives 0.44. That supports a large change's direction, and not its size. The other quantities are unchecked. No measured shift was compared for W. Measured with Y alone, in other stacks: −0.14 V for 0.1 nm of its oxide, and −0.22 V for 0.7 nm (Zheng et al., IEEE Transactions on Electron Devices, 2022).", "limits": "There is no silicon channel, gate metal or fixed charge, and the layer was put at the interface by hand. The potentials have no explicit long-range electrostatics. PET-MAD's energies favour large dipoles more than r²SCAN's do, so it probably exaggerates differences between layers. The slab's free faces can set its gap. The melt's height is fixed by an assumed volume for each oxide, which the added thickness mostly repeats.", "note": "This is one small glass. Its step scatters from glass to glass by 0.6 to 1.2 V, depending on the layer, so only the mean of many is a prediction. A state's shares are as the DFT code divides it among the atoms, and another division would give other shares.", "zero_of_the_shifts": "The blank only adds HfO₂ to HfO₂, which should shift nothing, yet its vacuum step lies 0.26 ± 0.05 V from that of the stack with no layer, for an unknown cause. So the zero of these shifts is unsure by about that much, and those from the blank were mostly more negative than the measured ones. This layer's mean shift is negative from the blank and positive from the stack with no layer, so the calculation doesn't show which way it moves a threshold.", "threshold_shift_of_all_cells_V": {"mean": -0.235, "standard_error": 0.076, "cells": 127, "mean_from_the_stack_with_no_layer": 0.027}, "r2SCAN": {"vacuum_step_hafnia_less_silica_eV": -1.978, "slab_gap_eV": 2.836, "highest_filled_state_shares": {"Si": 0.03, "O": 0.95, "Hf": 0.0, "W": 0.0, "Y": 0.02}, "lowest_empty_state_shares": {"Si": 0.0, "O": 0.4, "Hf": 0.1, "W": 0.5, "Y": 0.0}, "threshold_shift_V": 0.711, "largest_force_left_eV_per_angstrom": 0.08, "dopants": {"W": {"effective_coordination_number": 4.15, "oxygen_bond_angstrom": 1.801, "share_of_its_oxygens_on_Si": 0.16, "share_of_its_oxygens_on_Hf": 0.44}, "Y": {"effective_coordination_number": 5.15, "oxygen_bond_angstrom": 2.26, "share_of_its_oxygens_on_Si": 0.45, "share_of_its_oxygens_on_Hf": 0.0}}, "Si_O_Si_bridges": 44, "oxygens_on_one_Si": 8, "O_O_bonds": 0}, "structure_from_the_learned_potentials": {"cell_angstrom": [10.5, 10.5, 30.0], "elements": "Si O Si O O O O O O Si O O Si O O O Si O O O Si O O O Si O O O O O Si O Si Si Si Si Si Si O O O O O Si Si O O O Si O O Si O Si Si O O Si O Si O O O O Si O O O O O Si O O O O Hf O O O O Hf O O Hf O Hf Hf O O O O O Hf O Hf O Hf O Hf Hf Hf O Hf O Hf O Hf O Hf O O Hf O O Hf O Hf O O O O O O Hf Hf Hf Hf O O O O Hf O O O O O O O O O Hf O O O O O O O W O O O W O O O O W O O O Y W O O W O O O W O Y", "tags": "11010110011110111000000011111010111100011100100100101001100110111001000112222112122212121111211211121212221122211211221112111221122222221111221211111111111111111111111111111", "positions_angstrom": [[8.712, 5.22, 10.421], [7.704, 2.653, 12.628], [9.562, 9.841, 6.305], [0.838, 7.519, 11.065], [8.583, 8.67, 5.696], [9.796, 4.072, 10.356], [0.568, 2.348, 11.946], [3.155, 3.699, 7.86], [9.185, 4.072, 5.6], [3.868, 6.653, 10.581], [1.611, 9.586, 9.652], [8.503, 8.782, 15.102], [8.314, 7.858, 9.292], [2.905, 9.26, 7.592], [4.125, 10.479, 9.77], [5.41, 3.408, 9.508], [3.122, 9.369, 9.171], [1.441, 1.63, 7.295], [7.373, 2.01, 5.779], [2.531, 6.176, 7.31], [7.741, 3.559, 6.231], [5.068, 5.57, 7.589], [2.299, 7.861, 5.369], [6.284, 1.317, 8.051], [1.29, 0.913, 12.158], [1.472, 3.006, 9.635], [9.589, 8.862, 9.555], [5.393, 6.139, 10.633], [7.608, 0.094, 12.269], [8.574, 0.166, 7.321], [7.885, 7.342, 12.13], [7.752, 3.458, 7.886], [4.28, 0.372, 11.37], [6.764, 2.619, 8.932], [5.765, 4.51, 10.702], [7.117, 1.432, 11.585], [7.122, 0.737, 6.794], [2.515, 6.272, 5.692], [0.587, 4.054, 7.315], [4.619, 9.698, 12.405], [5.367, 4.205, 12.202], [3.2, 5.475, 9.694], [2.121, 0.061, 5.391], [1.067, 1.28, 5.726], [1.46, 6.47, 12.156], [4.037, 5.784, 5.215], [10.129, 0.573, 5.392], [3.728, 7.993, 9.758], [3.575, 5.255, 8.144], [0.416, 9.106, 6.816], [7.313, 4.505, 10.254], [7.108, 8.424, 6.395], [8.563, 5.88, 11.904], [5.492, 5.781, 6.029], [1.964, 9.177, 6.266], [7.482, 7.991, 10.693], [5.478, 1.47, 11.528], [1.657, 3.068, 8.032], [7.347, 8.009, 7.955], [0.712, 3.602, 10.931], [8.927, 6.346, 9.274], [6.373, 9.893, 6.236], [3.152, 6.651, 12.073], [1.285, 4.905, 11.728], [0.403, 9.006, 10.517], [0.985, 2.749, 5.017], [1.237, 5.369, 5.144], [7.626, 1.896, 10.126], [6.233, 7.219, 5.763], [6.572, 4.59, 5.703], [0.334, 4.105, 5.714], [0.345, 10.167, 11.677], [9.617, 9.032, 20.012], [2.303, 8.196, 23.162], [0.54, 3.262, 24.977], [4.052, 7.082, 23.449], [5.797, 5.675, 22.963], [0.576, 1.383, 21.295], [5.326, 4.053, 19.697], [7.556, 0.455, 24.914], [5.721, 0.216, 20.876], [4.048, 3.266, 24.976], [0.546, 0.453, 24.92], [4.045, 1.831, 23.451], [2.601, 3.987, 19.801], [0.552, 7.079, 23.456], [9.152, 5.107, 20.951], [7.543, 3.265, 24.973], [1.754, 5.352, 16.385], [9.312, 6.299, 19.218], [0.558, 4.407, 21.188], [1.504, 6.338, 19.024], [9.294, 4.415, 24.55], [7.471, 1.536, 21.287], [7.735, 7.866, 19.428], [2.29, 0.418, 22.966], [9.114, 0.59, 20.357], [0.194, 7.958, 17.742], [0.799, 2.837, 19.792], [2.294, 4.414, 24.551], [2.562, 0.279, 20.908], [5.795, 2.946, 23.156], [9.22, 2.296, 17.501], [4.044, 5.706, 24.917], [0.542, 1.828, 23.448], [4.058, 8.514, 24.977], [0.088, 5.832, 17.492], [4.129, 9.596, 20.945], [5.797, 4.416, 24.545], [7.551, 8.515, 24.975], [5.802, 8.198, 23.154], [7.116, 2.895, 19.59], [6.433, 1.388, 14.786], [9.295, 5.675, 22.97], [2.192, 5.632, 20.846], [7.246, 9.563, 20.37], [9.305, 9.667, 24.546], [9.305, 8.196, 23.162], [3.984, 6.464, 21.278], [9.183, 8.06, 12.844], [6.131, 6.744, 19.204], [0.556, 8.511, 24.983], [6.492, 4.304, 14.751], [5.822, 5.694, 20.798], [3.994, 2.672, 19.104], [7.547, 1.831, 23.444], [5.804, 9.664, 24.546], [7.65, 6.812, 21.3], [4.03, 1.702, 21.32], [5.799, 0.422, 22.963], [7.543, 5.707, 24.922], [7.551, 7.082, 23.45], [4.048, 0.455, 24.919], [2.293, 2.943, 23.165], [9.3, 0.421, 22.959], [2.288, 5.67, 22.967], [0.662, 7.095, 21.238], [8.833, 2.844, 15.437], [8.044, 1.148, 18.744], [2.403, 1.483, 19.303], [0.546, 5.704, 24.927], [2.303, 9.664, 24.551], [7.339, 4.312, 21.101], [9.294, 2.949, 23.157], [5.15, 6.606, 15.85], [1.813, 9.25, 19.696], [5.563, 1.443, 19.246], [0.867, 6.828, 13.598], [10.017, 0.73, 16.293], [5.5, 8.064, 16.862], [1.472, 2.508, 15.597], [0.138, 3.824, 17.944], [0.691, 9.042, 15.133], [7.37, 2.814, 14.418], [3.743, 3.27, 17.16], [4.234, 8.375, 17.976], [10.42, 1.238, 18.865], [7.71, 3.552, 17.852], [2.592, 3.844, 15.902], [6.626, 7.39, 13.144], [1.427, 0.696, 13.769], [9.716, 6.428, 15.726], [5.125, 5.715, 13.718], [0.591, 8.031, 19.499], [3.466, 4.265, 14.454], [2.373, 0.184, 16.624], [9.889, 7.86, 14.585], [5.358, 9.361, 15.666], [2.805, 1.024, 11.653], [7.228, 8.325, 17.543], [1.076, 0.358, 15.536], [9.225, 3.158, 20.069], [6.32, 9.654, 13.708]]}, "structure_after_r2SCAN": {"cell_angstrom": [10.5, 10.5, 30.0], "elements": "Si O Si O O O O O O Si O O Si O O O Si O O O Si O O O Si O O O O O Si O Si Si Si Si Si Si O O O O O Si Si O O O Si O O Si O Si Si O O Si O Si O O O O Si O O O O O Si O O O O Hf O O O O Hf O O Hf O Hf Hf O O O O O Hf O Hf O Hf O Hf Hf Hf O Hf O Hf O Hf O Hf O O Hf O O Hf O Hf O O O O O O Hf Hf Hf Hf O O O O Hf O O O O O O O O O Hf O O O O O O O W O O O W O O O O W O O O Y W O O W O O O W O Y", "tags": "11010110011110111000000011111010111100011100100100101001100110111001000112222112122212121111211211121212221122211211221112111221122222221111221211111111111111111111111111111", "positions_angstrom": [[8.658, 5.2, 10.425], [7.552, 2.657, 12.64], [9.562, 9.841, 6.305], [0.749, 7.525, 11.064], [8.583, 8.67, 5.696], [9.715, 4.025, 10.347], [0.527, 2.344, 11.941], [3.155, 3.699, 7.86], [9.185, 4.072, 5.6], [3.779, 6.649, 10.598], [1.539, 9.575, 9.631], [8.294, 8.757, 15.111], [8.27, 7.838, 9.302], [2.905, 9.26, 7.592], [4.044, 10.489, 9.764], [5.372, 3.407, 9.485], [3.057, 9.365, 9.172], [1.441, 1.63, 7.295], [7.373, 2.01, 5.779], [2.531, 6.176, 7.31], [7.741, 3.559, 6.231], [5.068, 5.57, 7.589], [2.299, 7.861, 5.369], [6.284, 1.317, 8.051], [1.212, 0.898, 12.184], [1.445, 3.028, 9.636], [9.515, 8.866, 9.567], [5.302, 6.13, 10.697], [7.531, 0.09, 12.278], [8.574, 0.166, 7.321], [7.786, 7.296, 12.125], [7.752, 3.458, 7.886], [4.209, 0.334, 11.365], [6.74, 2.627, 8.923], [5.678, 4.494, 10.704], [7.031, 1.419, 11.584], [7.122, 0.737, 6.794], [2.515, 6.272, 5.692], [0.587, 4.054, 7.315], [4.573, 9.62, 12.341], [5.223, 4.146, 12.181], [3.159, 5.467, 9.688], [2.121, 0.061, 5.391], [1.067, 1.28, 5.726], [1.332, 6.479, 12.17], [4.037, 5.784, 5.215], [10.129, 0.573, 5.392], [3.648, 7.995, 9.791], [3.575, 5.255, 8.144], [0.416, 9.106, 6.816], [7.235, 4.527, 10.285], [7.108, 8.424, 6.395], [8.545, 5.872, 11.908], [5.492, 5.781, 6.029], [1.964, 9.177, 6.266], [7.404, 7.941, 10.684], [5.396, 1.441, 11.527], [1.657, 3.068, 8.032], [7.347, 8.009, 7.955], [0.646, 3.596, 10.92], [8.889, 6.327, 9.284], [6.373, 9.893, 6.236], [3.031, 6.637, 12.083], [1.164, 4.918, 11.731], [0.335, 9.01, 10.51], [0.985, 2.749, 5.017], [1.237, 5.369, 5.144], [7.567, 1.908, 10.145], [6.233, 7.219, 5.763], [6.572, 4.59, 5.703], [0.334, 4.105, 5.714], [0.275, 10.163, 11.673], [9.04, 9.056, 20.023], [1.718, 8.197, 23.183], [-0.045, 3.263, 24.998], [3.467, 7.083, 23.469], [5.212, 5.676, 22.984], [0.005, 1.389, 21.331], [4.765, 4.068, 19.714], [6.971, 0.456, 24.934], [5.152, 0.232, 20.893], [3.463, 3.267, 24.996], [-0.039, 0.454, 24.94], [3.461, 1.832, 23.471], [2.048, 4.0, 19.828], [-0.033, 7.08, 23.476], [8.595, 5.133, 20.965], [6.959, 3.266, 24.994], [1.371, 5.321, 16.487], [8.776, 6.332, 19.228], [-0.006, 4.414, 21.216], [0.959, 6.349, 19.049], [8.709, 4.416, 24.571], [6.892, 1.555, 21.308], [7.157, 7.873, 19.444], [1.705, 0.42, 22.986], [8.542, 0.601, 20.392], [-0.338, 7.962, 17.752], [0.238, 2.852, 19.825], [1.709, 4.415, 24.571], [1.984, 0.289, 20.923], [5.211, 2.948, 23.176], [8.716, 2.246, 17.514], [3.459, 5.707, 24.937], [-0.043, 1.83, 23.469], [3.473, 8.515, 24.998], [-0.353, 5.788, 17.502], [3.554, 9.618, 20.934], [5.212, 4.417, 24.565], [6.966, 8.516, 24.996], [5.217, 8.2, 23.174], [6.572, 2.914, 19.577], [6.201, 1.317, 14.74], [8.71, 5.676, 22.99], [1.622, 5.633, 20.87], [6.66, 9.566, 20.392], [8.72, 9.668, 24.567], [8.72, 8.198, 23.182], [3.408, 6.463, 21.307], [9.03, 8.096, 12.853], [5.551, 6.776, 19.235], [-0.028, 8.512, 25.003], [6.14, 4.237, 14.751], [5.248, 5.703, 20.81], [3.442, 2.681, 19.121], [6.962, 1.832, 23.465], [5.22, 9.665, 24.566], [7.083, 6.831, 21.321], [3.45, 1.712, 21.345], [5.214, 0.423, 22.984], [6.958, 5.708, 24.943], [6.967, 7.083, 23.47], [3.464, 0.456, 24.939], [1.708, 2.944, 23.186], [8.715, 0.422, 22.979], [1.703, 5.672, 22.988], [0.064, 7.086, 21.253], [8.502, 2.854, 15.463], [7.498, 1.14, 18.765], [1.84, 1.504, 19.33], [-0.039, 5.705, 24.948], [1.718, 9.665, 24.571], [6.781, 4.342, 21.091], [8.709, 2.95, 23.177], [4.825, 6.552, 15.769], [1.219, 9.248, 19.734], [5.011, 1.461, 19.272], [0.72, 6.86, 13.606], [9.722, 0.765, 16.298], [5.05, 8.054, 16.739], [1.125, 2.551, 15.554], [-0.393, 3.802, 17.971], [0.453, 9.069, 15.199], [7.078, 2.789, 14.395], [3.353, 3.267, 17.159], [3.696, 8.337, 17.751], [9.867, 1.23, 18.922], [7.208, 3.525, 17.84], [2.25, 3.882, 15.882], [6.521, 7.303, 13.13], [1.277, 0.677, 13.8], [9.46, 6.394, 15.676], [4.893, 5.698, 13.651], [-0.008, 8.033, 19.508], [3.142, 4.355, 14.456], [2.072, 0.286, 16.678], [9.703, 7.862, 14.593], [4.999, 9.32, 15.506], [2.74, 0.963, 11.72], [6.716, 8.332, 17.55], [0.8, 0.42, 15.559], [8.667, 3.178, 20.1], [6.236, 9.594, 13.684]]}, "run_times": ["melt and quench of 2 cells with the learned potential PET-MAD, 64 runs (173 atoms): 2,105 to 6,368 s each on 4 vCPUs (AMD EPYC, Intel Xeon).", "r²SCAN relaxation, 128 runs (173 atoms): 142 to 796 s each on 16 vCPUs (AMD EPYC, Intel Xeon).", "HSE06 single point, 4 runs (173 atoms): 520 to 941 s each on 16 vCPUs (AMD EPYC, Intel Xeon)."]}